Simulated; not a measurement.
{"formula": "LuCrO4", "space_group": "I4_122", "property": "electronic permittivity and Born charges", "method": {"name": "HSE06 perturbation theory, with the ions held, on the structure from r²SCAN+U (U = 1 eV on Cr), in its magnetic order", "program": "dft", "known_error": "In our tests of HSE06 on 15 magnetic insulators, beside four in which it gave no value or didn't finish, the electronic permittivity was typically 6% from the measured one, and no crystal's mean error was much over 10%, except in two compounds of Eu, whose values were 20 and 51% too high."}, "notes": ["The indices and the reflectance, at normal incidence, hold well below the gap and above the vibrations, and the polarisability is by Clausius and Mossotti's relation. A single permittivity is a mean over directions, and the single index and the reflectance follow from the mean electronic permittivity. The principal indices are listed lowest first, and the birefringence is their spread.", "Tensors have x along a and y in the plane of a and b, and a Born tensor is that of the atom at its site's listed position, with a row for each direction of the field.", "The structure's stability wasn't tested in HSE06.", "The remaining notes are on the crystal's structure and ground state.", "r²SCAN+U can choose the wrong magnetic order, or give one to a crystal that really has none.", "With a U, an order of the d orbitals can distort a crystal far more than it really does."], "caution": "Some of these results are doubtful; see the notes after them.", "values": {"electronic_permittivity": 4.21, "refractive_index": 2.05, "principal_refractive_indices": [1.975, 1.975, 2.199], "birefringence": 0.225, "reflectance_below_the_gap": 0.119, "electronic_polarisability_Å3_per_formula_unit": 9.34, "electronic_permittivity_tensor": [[3.9, 0, 0], [0, 3.9, 0], [0, 0, 4.84]], "born_charges_e": [{"site": "Lu", "mean": 4.42, "tensor": [[4.16, -0.18, 0], [-0.18, 4.16, 0], [0, 0, 4.96]]}, {"site": "Cr", "mean": 4.01, "tensor": [[3.29, 0.43, 0], [0.43, 3.29, 0], [0, 0, 5.45]]}, {"site": "O", "mean": -2.11, "tensor": [[-0.81, 0.17, 0.07], [0.1, -2.91, -1.17], [0, -1.15, -2.6]]}]}, "structure": {"cell": {"a": 7.002, "c": 6.172}, "sites": [["Lu", "4a", 0, 0, 0], ["Cr", "4b", 0, 0, 0.5], ["O", "16g", 0.0044, 0.6856, 0.9259]], "relaxed_in": "r²SCAN+U (U = 1 eV on Cr)", "starting_structure": "a measured one from the Crystallography Open Database"}, "ground_state": {"method": "r²SCAN+U", "program": "dft", "energy_above_hull_meV_per_atom": 0, "magnetic_order": "ferromagnetic"}, "notes_on_the_results": {"notes": ["Where the gap without exact exchange is narrow or closed, as it is here, HSE06's electronic permittivity can be far off.", "The remaining notes are on the crystal's structure and ground state.", "The crystal's structure is within 0.1 Å of space group I4_1/amd.", "The crystal's relaxation began in space group I4_1/amd with 12 atoms in the primitive cell, and didn't keep that symmetry.", "Learned potentials relaxed some other structures of this formula and put them higher, and DFT didn't calculate them, so one may still be lower.", "In our tests on oxides of tetravalent or pentavalent Cr, so narrow a gap in r²SCAN with a U was typically a quarter of HSE06's. So it may be several times too narrow, though the only one that we could set against measurement was too wide."]}, "run_times": {"this_property": ["HSE06 single point (12 atoms, 45 k-points, spin-polarised): 7.0 min on 16 vCPUs (AMD EPYC).", "HSE06 DFPT permittivity and Born charges with their ground state (12 atoms, 45 k-points, further k-points of its own for the field's response, spin-polarised): 2.6 min on 32 vCPUs (AMD EPYC).", "Together these used 3.3 vCPU-hours."]}}